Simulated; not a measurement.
{"formula": "C20H10O4", "space_group": "P-1", "property": "effective masses", "method": {"name": "r²SCAN+rVV10 without spin–orbit coupling or phonons, as the bare bands' conductivity masses, averaged over each edge's carriers at 300 K", "program": "The DFT code and BoltzTraP2 26.3.1"}, "notes": ["A carrier's mass is the harmonic mean over directions.", "The distance to the next band is the least at one k-point, among the states within 0.1 eV of the edge.", "A density-of-states mass gives the effective density of states at 300 K, and can lie under the conductivity mass where a band isn't parabolic.", "Coordinates of k are in the reciprocal axes of the conventional cell."], "caution": "The crystal's structure or ground state is in some doubt; see the notes after the results.", "structure": {"cell": {"a": 7.792, "b": 8.319, "c": 11.519, "alpha": 79.31, "beta": 79.3, "gamma": 69.03}, "sites": [["C", "2i", 0.0287, 0.2346, 0.3153], ["C", "2i", 0.0684, 0.7838, 0.439], ["C", "2i", 0.0949, 0.2496, 0.5102], ["C", "2i", 0.1353, 0.7975, 0.6361], ["C", "2i", 0.1423, 0.2479, 0.3884], ["C", "2i", 0.1635, 0.5192, 0.1295], ["C", "2i", 0.1782, 0.8094, 0.5124], ["C", "2i", 0.1957, 0.5378, -0.0006], ["C", "2i", 0.2076, 0.3074, 0.5689], ["C", "2i", 0.2481, 0.3338, 0.19], ["C", "2i", 0.2549, 0.97, 0.9815], ["C", "2i", 0.2925, 0.9903, 0.8573], ["C", "2i", 0.302, 0.2875, 0.317], ["C", "2i", 0.3338, 0.3788, 0.5061], ["C", "2i", 0.329, 0.418, 0.9368], ["C", "2i", 0.3674, 0.4016, 0.3759], ["C", "2i", 0.3752, 0.8439, 0.055], ["C", "2i", 0.4154, 0.2339, 0.119], ["C", "2i", 0.463, 0.8828, 0.8078], ["C", "2i", 0.4562, 0.2644, 0.9965], ["H", "2i", 0.1131, 0.7824, 0.3443], ["H", "2i", 0.1105, 0.6579, 0.954], ["H", "2i", 0.1245, 0.0537, 0.0222], ["H", "2i", 0.1789, 0.3059, 0.6647], ["H", "2i", 0.2271, 0.8101, 0.6911], ["H", "2i", 0.1915, 0.0848, 0.8041], ["H", "2i", 0.3045, 0.8354, 0.4721], ["H", "2i", 0.3353, 0.8264, 0.1506], ["H", "2i", 0.3512, 0.4422, 0.8403], ["H", "2i", 0.4053, 0.4332, 0.552], ["O", "2i", 0.0667, 0.6373, 0.1865], ["O", "2i", 0.0916, 0.2626, 0.1976], ["O", "2i", 0.4505, 0.4957, 0.3172], ["O", "2i", 0.4738, 0.1265, 0.3101]], "relaxed_in": "r²SCAN+rVV10", "starting_structure": "a measured one from the Crystallography Open Database"}, "values": {"electron_mass_mₑ": 6.1, "electron_masses_by_direction_mₑ": {"at 7° from [1−10]": 2.7, "at 6° from [110]": 11, "at 6° from the normal to the ab plane": 32}, "electron_density_of_states_mass_mₑ": 5.9, "effective_density_of_conduction_states_at_300_K_per_cm3": 3.6e+20, "conduction_bottom_at": "zone-boundary point k = (0.5, 0.5, 0.5)", "distance_to_the_next_conduction_band_eV": 0.01, "hole_mass_mₑ": 6.4, "hole_masses_by_direction_mₑ": {"at 19° from b": 3.3, "at 20° from the normal to the bc plane": 9.4, "at 14° from the normal to the ab plane": 18}, "hole_density_of_states_mass_mₑ": 5.7, "effective_density_of_valence_states_at_300_K_per_cm3": 3.4e+20, "valence_top_at": "zone-boundary point k = (0.5, 0, 0.5)", "distance_to_the_next_valence_band_eV": 0.03}, "ground_state": {"method": "r²SCAN+rVV10", "program": "dft", "energy_above_hull_meV_per_atom": 311, "magnetic_order": "none"}, "notes_on_the_results": {"notes": ["The remaining notes are on the crystal's structure and ground state.", "In our tests on crystals of molecules, so narrow a gap in r²SCAN+rVV10 was typically 25 to 40% narrower than HSE06's, which may itself be too narrow."], "on_the_method": {"known_error": "We have no test on crystals of molecules or on bands as narrow as its electrons' and holes', whose masses depend strongly on the functional, and whose real carriers often hop as small polarons."}}, "run_times": {"this_property": ["r²SCAN+rVV10 single point with band energies, 4 runs (68 atoms, 18 k-points): from 23 s (bands at 46 k-points) to 86 s (bands at 320 k-points) on 16 vCPUs (Intel Xeon), summing to 4.3 min.", "BoltzTraP2, band interpolation and Boltzmann transport (68 atoms, 10 bands, 303 irreducible k-points): 4 s on 4 vCPUs (AMD EPYC).", "Together these used 69 vCPU-minutes."]}}